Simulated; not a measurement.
{"formula": "CaBiO3", "space_group": "R3", "property": "Seebeck coefficient against doping and temperature", "of": {"carriers": "holes"}, "method": {"name": "Boltzmann equation at a constant relaxation time, on HSE06's bands with spin–orbit coupling, as our own script fitted them to its levels and r²SCAN's", "program": "The DFT code and BoltzTraP2 26.3.1", "known_error": "In our only tests with gaps over 1 eV in r²SCAN, on three oxides and TiCoSb, whose gaps reach 2.2 eV, it fell short of all 14 measured coefficients, typically by a third."}, "notes": ["BoltzTraP2 interpolated the bands from 464 k-points that symmetry leaves distinct, and misses further points near the edges by about 1 meV.", "Each mass is that of one parabolic band with as many holes and the same conductivity or Seebeck coefficient.", "The values without an axis are for grains of all orientations side by side.", "While one sign of carrier conducts, the coefficient depends on how the relaxation time changes with energy, and not on its length. The second set of values has scattering in proportion to the density of states, which in doped crystals missed measurements by more, nearly always falling short, and sometimes had the wrong sign.", "The highest power factor is sought among the dopings of 10¹⁷ to 10²¹ per cm³ that give the coefficient the carriers' own sign, and leave the Fermi level within 0.5 eV of the gap.", "Doping only moves the Fermi level in the static crystal's bands, which is crude at 10²¹ per cm³. Phonon drag and polarons are left out, and whether the crystal can be so doped or so heated isn't calculated.", "The remaining notes are on the crystal's structure and ground state.", "The gap in r²SCAN is typically 20 to 30% too narrow, by our tests."], "caution": "Some of these results are doubtful; see the notes after them.", "structure": {"cell": {"a": 5.818, "c": 15.287}, "sites": [["Ca", "3a", 0, 0, 0], ["Ca", "3a", 0, 0, 0.494], ["Bi", "3a", 0, 0, 0.2181], ["Bi", "3a", 0, 0, 0.7081], ["O", "9b", 0.0443, 0.7081, 0.7734], ["O", "9b", 0.0612, 0.3761, 0.2813]], "relaxed_in": "r²SCAN", "starting_structure": "a calculated one from the Alexandria database"}, "values": {"net_doping_per_cm3": [1e+18, 1e+19, 1e+20, 1e+21], "seebeck_coefficient_microvolt_per_K": {"300 K": [700, 501, 304, 111], "600 K": [753, 555, 356, 156], "900 K": [777, 579, 381, 179]}, "seebeck_coefficient_with_scattering_by_density_of_states_microvolt_per_K": {"300 K": [679, 481, 286, 112], "600 K": [751, 552, 354, 159], "900 K": [777, 582, 384, 184]}, "seebeck_coefficient_by_axis_microvolt_per_K": {"a": {"300 K": [695, 497, 299, 108], "600 K": [749, 550, 352, 152], "900 K": [773, 575, 376, 175]}, "c": {"300 K": [704, 506, 308, 115], "600 K": [758, 559, 361, 161], "900 K": [782, 584, 385, 183]}}, "conductivity_over_relaxation_time_1e18_per_ohm_m_s": {"300 K": [0.02, 0.2, 2.0, 19], "600 K": [0.018, 0.18, 1.8, 18], "900 K": [0.017, 0.17, 1.7, 16]}, "conductivity_over_relaxation_time_by_axis_1e18_per_ohm_m_s": {"a": {"300 K": [0.016, 0.16, 1.6, 15], "600 K": [0.014, 0.14, 1.4, 13], "900 K": [0.013, 0.13, 1.3, 12]}, "c": {"300 K": [0.029, 0.29, 2.9, 28], "600 K": [0.027, 0.27, 2.7, 26], "900 K": [0.025, 0.25, 2.5, 24]}}, "undoped_seebeck_coefficient_microvolt_per_K": {"900 K": -387}, "undoped_seebeck_coefficient_with_scattering_by_density_of_states_microvolt_per_K": {"900 K": -803}, "undoped_seebeck_coefficient_by_axis_microvolt_per_K": {"a": {"900 K": -517}, "c": {"900 K": -174}}, "undoped_conductivity_over_relaxation_time_1e18_per_ohm_m_s": {"900 K": 0.00067}, "undoped_conductivity_over_relaxation_time_by_axis_1e18_per_ohm_m_s": {"a": {"900 K": 0.00062}, "c": {"900 K": 0.00077}}, "undoped_carriers_of_each_sign_per_cm3": {"900 K": 1.2e+16}, "fermi_level_below_the_valence_band_top_eV": {"300 K": [-0.15, -0.09, -0.03, 0.06], "600 K": [-0.35, -0.23, -0.11, 0.04], "900 K": [-0.56, -0.38, -0.2, 0.0]}, "conductivity_mass_in_electron_masses": {"300 K": [1.4, 1.4, 1.4, 1.5], "600 K": [1.5, 1.5, 1.5, 1.6], "900 K": [1.7, 1.7, 1.7, 1.8]}, "seebeck_mass_in_electron_masses": {"300 K": [4.9, 4.9, 4.9, 4.1], "600 K": [3.7, 3.7, 3.7, 3.2], "900 K": [3.0, 3.0, 3.0, 2.7]}, "highest_power_factor_over_relaxation_time_1e10_W_per_m_K2_s": {"300 K": 28, "600 K": 44, "900 K": 51}, "doping_at_that_power_factor_per_cm3": {"300 K": 5e+20, "600 K": 7e+20, "900 K": 9e+20}, "seebeck_coefficient_at_that_power_factor_microvolt_per_K": {"300 K": 171, "600 K": 183, "900 K": 190}, "gap_of_these_bands_eV": 1.66}, "ground_state": {"method": "r²SCAN", "program": "dft", "energy_above_hull_meV_per_atom": 20, "magnetic_order": "none"}, "notes_on_the_results": {"notes": ["The bands are r²SCAN's, corrected by a fit to HSE06's own levels at 51 k-points. Near the edges the fit misses a point that is left out of it by about 1 meV, on average.", "The bands have a gap of 1.66 eV, against a gap of 1.12 eV in r²SCAN with spin–orbit coupling.", "Within 0.3 eV of their top, the valence bands have maxima at the zone-boundary point k = (0, 0.5, 1) (3 valleys). Here k is in the reciprocal axes of the conventional cell. Valleys with a barrier of under 15 meV between them count as one.", "The undoped values hang on the gap, and the coefficient above all on the assumption that electrons and holes have the same relaxation time. At 900 K they hold only for a perfect crystal, since a real one's defects can outnumber so few carriers. At 900 K the coefficient can be tens of μV/K off, since the sums count no state over 18 kT from the Fermi level. At 300 and 600 K the gap is too wide for the sums to give them.", "The remaining notes are on the crystal's structure and ground state.", "The crystal lies 20 meV per atom above another structure of this formula, one from OQMD in space group R3 too but with its atoms arranged differently."]}, "run_times": {"this_property": ["r²SCAN+SOC single point with band energies, 5 runs (10 atoms, 4×4×4 k-mesh): from 12 s (bands at 56 k-points) to 32 s (bands at 140 k-points) on 16 vCPUs (AMD EPYC), summing to 2.0 min.", "r²SCAN+SOC single point with band energies, 2 runs (10 atoms, 4×4×4 k-mesh): 17 s (bands at 3 k-points) and 20 s (bands at 6 k-points) on 4 vCPUs (AMD EPYC).", "Gaussian-process model of a hybrid's correction to the bands, 3 runs: 1 to 2 s each on 4 vCPUs (Intel Xeon), summing to 4 s.", "HSE06+SOC single point with band energies, 2 runs (10 atoms, 3×3×3 k-mesh, light settings): 2.0 min (bands at 20 k-points) and 2.5 min (bands at 25 k-points) on 16 vCPUs (AMD EPYC).", "BoltzTraP2, band interpolation and Boltzmann transport (10 atoms, 4 bands, 464 irreducible k-points): 6 s on 4 vCPUs (Intel Xeon).", "BoltzTraP2, band interpolation and search for valleys (10 atoms, 4 bands, 464 irreducible k-points): 4 s on 4 vCPUs (Intel Xeon).", "Together these used 1.8 vCPU-hours."]}}